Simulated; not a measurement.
{"formula": "AgNiF5", "space_group": "C2/c", "property": "surface energy and band edges", "of": {"face": "(0 0 1)", "terminations": ["F, with F at 0.92 Å and F at 1.39 Å beneath it as cut", "F, with F at 0.46 Å and AgNi at 0.82 Å beneath it as cut"]}, "method": {"name": "r²SCAN+U (U = 2.4 eV on Ni) on a slab, with HSE06 for the band edges that are marked so", "program": "dft"}, "notes": ["The cut breaks 3.8 Ni–F (1.93 Å) bonds per nm², besides 7.5 Ag–F (2.71 Å) contacts, for the two new faces together.", "The slab's two sides differ, so its energy and stress are their means, and any pair of numbers is in the order of the terminations.", "With a U, the d or f electrons at a face may have several states, and no other was sought.", "The slab is bare and stoichiometric. A learned potential (PET-OMat) chose its cut and starting positions, from which r²SCAN+U relaxed it, with its middle held.", "The remaining notes are on the crystal's structure and ground state.", "A non-collinear magnetic order, of which none was calculated, may be lower.", "In our tests on five chlorides and bromides, the gap in r²SCAN with a U was up to 1.5 eV too narrow. We have tested no fluoride, whose gap may be several eV too narrow.", "r²SCAN+U can choose the wrong magnetic order, or give one to a crystal that really has none."], "caution": "Some of these results are doubtful; see the notes after them.", "structure": {"cell": {"a": 7.083, "b": 7.5, "c": 7.498, "beta": 112.05}, "sites": [["Ag", "4a", 0, 0, 0], ["Ni", "4b", 0, 0.5, 0], ["F", "4e", 0, 0.4412, 0.25], ["F", "8f", 0.0374, 0.2483, 0.9493], ["F", "8f", 0.1996, 0.0503, 0.3827]], "relaxed_in": "r²SCAN+U (U = 2.4 eV on Ni)", "starting_structure": "a calculated one, made by putting other elements into a structure from the Materials Project or the Crystallography Open Database and relaxing it with the learned potential PET-OMat", "slab": {"atoms": 84, "thickness_A": 20.8, "surface_cell": {"a": 7.08, "b": 7.5, "gamma": 90.0}}}, "values": {"mean_surface_energy_J_per_m2": null, "ionisation_energy_eV": null, "electron_affinity_eV": null}, "ground_state": {"method": "r²SCAN+U", "program": "dft", "energy_above_hull_meV_per_atom": 9, "magnetic_order": "antiferromagnetic"}, "notes_on_the_results": {"notes": ["The slab, or the cell that it's set against, may not have kept the crystal's state of spins and orbitals, since the slab has under a quarter of that cell's gap. So its figures are unreliable, and none is given as a value."], "on_the_method": {"known_error": "None applies, since it gives no value."}}, "run_times": {"this_property": ["The learned potential PET-OMat, first guess at the structure, which DFT may not use (28 atoms): 13 s on 4 vCPUs (Intel Xeon).", "The learned potential PET-OMat, screening and relaxations of candidate slabs, 4 runs: from 2.0 min (at most 96 atoms, 1 face) to 9.3 min (at most 194 atoms, 5 faces) on 16 vCPUs (AMD EPYC), summing to 23 min.", "r²SCAN+U relaxation in a fixed cell, 9 runs (spin-polarised, cell with vacuum): from 72 s (56 atoms, 12 k-points, 7 steps) to 25 min (84 atoms, 30 k-points, 14 steps) on 16 vCPUs (AMD EPYC), summing to 49 min.", "r²SCAN+U single point, 4 runs (spin-polarised): from 50 s (28 atoms, 96 k-points) to 6.2 min (56 atoms, 16 k-points, cell with vacuum) on 4 vCPUs (Intel Xeon), summing to 9.2 min.", "r²SCAN+U single point, 12 runs (spin-polarised): from 48 s (56 atoms, 9 k-points, cell with vacuum) to 18 min (84 atoms, 64 k-points, cell with vacuum) on 16 vCPUs (AMD EPYC), summing to 58 min.", "r²SCAN+U single point, 2 runs (56 atoms, 16 k-points, spin-polarised, cell with vacuum): 6 s each on one H100 GPU.", "r²SCAN+U single point with band energies, 5 runs (spin-polarised): from 9 s (28 atoms, 3×3×3 k-mesh, bands at 1 k-point) to 5.2 min (84 atoms, 16 k-points, bands at 20 k-points, cell with vacuum) on 16 vCPUs (AMD EPYC), summing to 14 min.", "HSE06 single point with band energies (28 atoms, 3×3×3 k-mesh, bands at 5 k-points, spin-polarised): 71 s on 16 vCPUs (AMD EPYC).", "HSE06 single point, 4 runs (56 atoms, 9 k-points, spin-polarised, cell with vacuum): 7.3 to 12 min each on 16 vCPUs (AMD EPYC), summing to 34 min.", "Together these used 48 vCPU-hours and 12 s of an H100.", "These runs were for 4 cuts of its faces together."]}}